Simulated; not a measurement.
{"formula": "Nb2Ga3", "space_group": "Fdd2", "property": "optical response and colour of a metal", "method": {"name": "r²SCAN", "program": "dft", "known_error": "In our tests on 21 metals, its reflectance near 633 nm missed the measured one by 4 percentage points in the median, but by 19 to 28 in copper, TiN and AuAl₂, and in an earlier test by 38 in VN."}, "notes": ["The spectrum is that of independent particles, without local fields or spin–orbit coupling. The free electrons' damping isn't calculated, but taken as 0.1 eV. The transitions between bands are smeared by 0.1 eV, and their lifetimes, which would smooth peaks and dips, are left out.", "A reflectance is a flat surface's at normal incidence, and the colour is that of its mirror reflection in daylight. They and ε are means over polarisations. The film is free-standing and has that mean ε, and the sunlight is AM1.5G. The sphere is far smaller than the wavelength, and a value for a range is a mean over photon energy.", "The lowest plasmon is taken as the first energy at which ε₁ rises through zero with an ε₂ under 2, or under 5 if that zero is sharp. The strongest peak of energy loss can lie far higher. Over 8 eV ε₁ often grazes zero, so the plasmon can be many eV wide, and another zero could have counted. Its energy hasn't been tested against measurement."], "structure": {"cell": {"a": 9.064, "b": 13.188, "c": 5.337}, "sites": [["Nb", "16b", 0.0648, 0.1964, 0], ["Ga", "8a", 0, 0, 0.1196], ["Ga", "16b", 0.0662, 0.1144, 0.5166]], "relaxed_in": "r²SCAN", "starting_structure": "a calculated one from the Alexandria database"}, "values": {"unscreened_plasma_energy_of_free_electrons_eV": 3.54, "least_unscreened_plasma_energy_over_polarisations_eV": 3.43, "polarisation_of_plasmon_and_onset": "none, as they are those of the mean ε", "lowest_plasmon_eV": 17.67, "interband_onset_eV": null, "reflectance_percent": {"450 nm": 46, "550 nm": 48, "633 nm": 49, "650 nm": 49}, "permittivity_at_633_nm": {"ε1": 5.4, "ε2": 19}, "interband_ε2": {"0.5 eV": 59, "0.75 eV": 41, "1 eV": 31, "1.25 eV": 24, "1.5 eV": 22, "2 eV": 19, "3 eV": 17, "5 eV": 14}, "colour_CIELAB": {"L*": 75, "a*": 1, "b*": 2, "C*": 2}, "sunlight_absorbed_by_an_opaque_piece_percent": 46, "daylight_through_a_10_nm_film_percent": 25, "width_of_hyperbolic_range_eV": 0.0, "absorption_of_a_small_sphere_in_water_um2_per_um3": {"400 to 700 nm": 12, "700 to 1350 nm": 5.6}, "mean_interband_ε2_from_800_to_2500_nm": 33}, "ground_state": {"method": "r²SCAN", "program": "dft", "energy_above_hull_meV_per_atom": 40, "magnetic_order": "none"}, "notes_on_the_results": {"notes": ["The free electrons' plasma energy is 3.54 eV (3.7 along a, 3.4 along b and 3.5 along c). The mean ε₁ first rises through zero at 1.26 eV, but with an ε₂ of 24 that is too damped to count as a plasmon. The lowest zero that is sharp, or has little loss, is the plasmon at 17.67 eV.", "The mean ε₂ of the transitions between bands is already over 1 at 0.3 eV, the lowest energy that is looked at, so no onset is given. A clear window, in which it stays under 1 just above the plasmon, is looked for only where the plasmon lies under 5 eV.", "At 633 nm, depending on the polarisation, it reflects 51% along a, 48% along b and 50% along c, a contrast of 3 points.", "The absorption of a small sphere of it in water has no strong, clear peak between 0.5 and 5 eV, but rises to 33 μm² per μm³ by 5 eV. The sphere's plasmon needs ε₁ near −3.5 and a small ε₂.", "From 0.92 eV to 1.48 eV, ε₁ is negative for one polarisation and positive for another, and that is the widest of several such stretches. But to count as hyperbolic it has to be larger in size than ε₂ in both, and no such range is 0.05 eV wide. Within that stretch it comes nearest at 1.28 eV, where ε is 2.4 + 24i along a, 3.8 + 21i along b and −4.8 + 26i along c."]}, "run_times": {"this_property": ["r²SCAN single point with independent-particle optics (10 atoms, 384 k-points, 192-point k-mesh for the optics, 137 bands, k·p interpolation between the k-points): 1.8 min on 4 vCPUs (AMD EPYC)."]}}